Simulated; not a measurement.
{"formula": "Y2Sc2Ge2C", "space_group": "I4/mmm", "property": "optical response and colour of a metal", "method": {"name": "r²SCAN", "program": "dft", "known_error": "In our tests on 21 metals, its reflectance near 633 nm missed the measured one by 4 percentage points in the median, but by 19 to 28 in copper, TiN and AuAl₂, and in an earlier test by 38 in VN."}, "notes": ["The spectrum is that of independent particles, without local fields or spin–orbit coupling. The free electrons' damping isn't calculated, but taken as 0.1 eV. The transitions between bands are smeared by 0.1 eV, and their lifetimes, which would smooth peaks and dips, are left out.", "A reflectance is a flat surface's at normal incidence, and the colour is that of its mirror reflection in daylight. They and ε are means over polarisations. The film is free-standing and has that mean ε, and the sunlight is AM1.5G. The sphere is far smaller than the wavelength, and a value for a range is a mean over photon energy."], "caution": "Some of these results are doubtful; see the notes after them.", "structure": {"cell": {"a": 4.393, "c": 15.058}, "sites": [["Y", "4e", 0, 0, 0.1654], ["Sc", "4c", 0, 0.5, 0], ["Ge", "4e", 0, 0, 0.3666], ["C", "2a", 0, 0, 0]], "relaxed_in": "r²SCAN", "starting_structure": "a calculated one from the Alexandria database"}, "values": {"unscreened_plasma_energy_of_free_electrons_eV": null, "polarisation_of_plasmon_and_onset": "none, as they are those of the mean ε", "lowest_plasmon_eV": null, "interband_onset_eV": null, "reflectance_percent": {"450 nm": 44, "550 nm": 49, "633 nm": 48, "650 nm": 48}, "permittivity_at_633_nm": {"ε1": 9.1, "ε2": 19}, "interband_ε2": {"0.5 eV": 21, "0.75 eV": 19, "1 eV": 21, "1.25 eV": 18, "1.5 eV": 16, "2 eV": 19, "3 eV": 9.5, "5 eV": 8.1}, "colour_CIELAB": {"L*": 75, "a*": -2, "b*": 6, "C*": 6}, "sunlight_absorbed_by_an_opaque_piece_percent": 53, "daylight_through_a_10_nm_film_percent": 25, "width_of_hyperbolic_range_eV": 0.0, "absorption_of_a_small_sphere_in_water_um2_per_um3": {"400 to 700 nm": 16, "700 to 1350 nm": 4.3}, "mean_interband_ε2_from_800_to_2500_nm": 19}, "ground_state": {"method": "r²SCAN", "program": "dft", "energy_above_hull_meV_per_atom": 0, "magnetic_order": "none"}, "notes_on_the_results": {"notes": ["In this method it is a semimetal, whose few free carriers depend on how the Fermi level is smeared. Their plasma energy comes out about 1.2 eV (1.0 across c and 1.5 along c), which is too rough to count as a value, and the plasmon gets none either.", "Up to 8 eV, the mean ε₂ of the transitions between bands has local peaks of 22 at 1.1 eV, 19 at 2.0 eV and 8.8 at 6.2 eV. It is already over 1 at 0.3 eV, the lowest energy that is looked at, so no onset is given.", "At 633 nm, depending on the polarisation, it reflects 47% across c and 51% along c, a contrast of 4 points.", "The absorption of a small sphere of it in water has no strong, clear peak between 0.5 and 5 eV, but rises to 62 μm² per μm³ by 5 eV. The sphere's plasmon needs ε₁ near −3.5 and a small ε₂.", "From 5.25 eV to 6.10 eV, ε₁ is negative for one polarisation and positive for another, and that is the widest of several such stretches. But to count as hyperbolic it has to be larger in size than ε₂ in both, and no such range is 0.05 eV wide. Within that stretch it comes nearest at 5.40 eV, where ε is −1.2 + 7.3i across c and 1.2 + 6.5i along c."]}, "run_times": {"this_property": ["r²SCAN single point with independent-particle optics (7 atoms, 400 k-points, 200-point k-mesh for the optics, 101 bands, k·p interpolation between the k-points): 50 s on 4 vCPUs (AMD EPYC)."]}}